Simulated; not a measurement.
{"formula": "Ba3Fe2NbO9", "space_group": "P-3m1", "property": "electric field gradients and quadrupole couplings", "method": {"name": "r²SCAN+U (U = 2.5 eV on Fe)", "program": "dft", "known_error": "In our tests on 74 crystals, none a known magnet or with a U, 83 quadrupole couplings lay typically 10% from the measured ones, but small ones can be far off, and in four salts with nearly degenerate d orbitals Fe's Mössbauer splittings were mostly 1.6 to 3 times too large."}, "notes": ["The gradients are for atoms at rest. Vzz is the tensor's principal value of largest size. A coupling is the size of eQVzz/h, for the isotope's tabulated quadrupole moment Q (Stone, IAEA, INDC(NDS)-0833, 2021). A site's number counts its element's sites in the structure's order.", "The gradients are those of the magnetic state, whose order, uneven filling of the orbitals or slight distortion can give a site a gradient or an asymmetry that the structure's symmetry forbids. Where it makes a site's atoms differ, the largest is given. An NQR line leaves out the hyperfine field of that order, which would split it.", "The remaining notes are on the crystal's structure and ground state.", "r²SCAN+U can choose the wrong magnetic order, or give one to a crystal that really has none."], "caution": "Some of these results are doubtful; see the notes after them.", "values": {"sites": {"Ba1": {"Vzz_1e21_V_per_m2": 1.94, "asymmetry": 0.0, "isotope": "137Ba", "quadrupole_coupling_size_MHz": 11.1, "highest_NQR_line_MHz": 5.55}, "Ba2": {"Vzz_1e21_V_per_m2": -0.59, "asymmetry": 0.0, "isotope": "137Ba", "quadrupole_coupling_size_MHz": 3.34, "highest_NQR_line_MHz": 1.67}, "Fe": {"Vzz_1e21_V_per_m2": -0.29, "asymmetry": 0.0}, "Nb": {"Vzz_1e21_V_per_m2": -0.56, "asymmetry": 0.0, "Vzz_axis": "along c", "isotope": "93Nb", "quadrupole_coupling_size_MHz": 4.32, "highest_NQR_line_MHz": 0.721}, "O1": {"Vzz_1e21_V_per_m2": 11.7, "asymmetry": 0.02, "isotope": "17O", "quadrupole_coupling_size_MHz": 7.26, "highest_NQR_line_MHz": 2.18}, "O2": {"Vzz_1e21_V_per_m2": 4.31, "asymmetry": 0.01, "isotope": "17O", "quadrupole_coupling_size_MHz": 2.67, "highest_NQR_line_MHz": 0.8}}}, "structure": {"cell": {"a": 5.689, "c": 6.993}, "sites": [["Ba", "1a", 0, 0, 0], ["Ba", "2d", "1/3", "2/3", 0.3271], ["Fe", "2d", "1/3", "2/3", 0.8389], ["Nb", "1b", 0, 0, 0.5], ["O", "3e", 0.5, 0, 0], ["O", "6i", 0.1656, 0.8344, 0.665]], "relaxed_in": "r²SCAN+U (U = 2.5 eV on Fe)", "starting_structure": "a calculated one from the Alexandria database"}, "ground_state": {"method": "r²SCAN+U", "program": "dft", "energy_above_hull_meV_per_atom": 24, "magnetic_order": "ferromagnetic", "kind_of_order_is_decided_in_this_method": false}, "notes_on_the_results": {"notes": ["By Löwdin's projections, Nb's d orbitals hold 3.10 electrons, and dxy + dx²−y² − (dxz + dyz)/2 − dz² is 0.00, with z along the axis of Vzz. These counts move charge from anions to cations, so they compare only between sites with like neighbours, and to about 0.03 electron. A positive imbalance makes Vzz more positive, but uneven p orbitals, which aren't counted, often outweigh it.", "At Ba1, Ba2, Fe, O1 and O2, a coarser mesh of k-points may change the gradient by up to a quarter, or by 0.04 × 10²¹ V/m² where it is small.", "The remaining notes are on the crystal's structure and ground state.", "The magnetic order is undecided, since the lowest states are too close to rank with confidence.", "The Fe ions lie on a symmetry axis and, by a rough count from the net moment, may have their d level partly filled, and no run started from a Jahn–Teller distortion that alternates from ion to ion. So r²SCAN+U could have missed a gap that needs such a distortion, or an order of the orbitals or charges.", "The electrons with a U may settle in several states, and this is the lowest that a search found in this cell.", "The crystal comes out as a metal with its U, which suits insulators: a U favours moments, and an order of charges or orbitals that would open a gap can be missed."]}, "run_times": {"this_property": ["r²SCAN+U single point with electric field gradients, 2 runs (15 atoms, spin-polarised): 23 s (525 k-points) and 38 s (972 k-points) on 16 vCPUs (AMD EPYC).", "r²SCAN+U single point (15 atoms, 576 k-points, spin-polarised): 25 s on 16 vCPUs (AMD EPYC).", "Together these used 23 vCPU-minutes."]}}